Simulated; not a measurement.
{"formula": "CsGaUI6", "space_group": "P-31c", "property": "magnetic ground state among collinear orders", "method": {"name": "r²SCAN+U (U = 1 eV on uranium)", "program": "dft", "known_error": "On oxides and halides of Ce and uranium we have tested it on only two measured magnets, which are too few to give its error."}, "notes": ["The moments are spins alone, and a site's is that within a sphere whose radius is about 0.4 of its atom's shortest bond.", "The values with spin–orbit coupling rest on a further run, with no atom moved and the spins started along c. All the others leave it out. A small change in an actinide's spin doesn't show that the coupling matters little.", "The moments on uranium are the spins alone, without the orbital moment, which opposes the spin and is usually as large or larger. The real moments on uranium, and their order, may be quite different, or they may vanish.", "In our tests on UO₂, CeO₂ and CeF₃, the gap in r²SCAN+U was about 1 to 3 eV too narrow (against the measured gaps in Chen and Kaltsoyannis, J. Phys. Chem. C 126, 11426, 2022; Lukens et al., Chemical Science, 2023; and Itoh et al., Journal of Luminescence, 2009).", "The nearest spins form triangles, whose three spins can't all be opposed. So a non-collinear order, which this search leaves out, may be lower."], "caution": "Some of these results are doubtful; see the notes after them.", "values": {"magnetic_order": "antiferromagnetic", "kind_of_order_is_decided_in_this_method": false, "net_moment_μB_per_formula_unit": 0.0, "site_moments_μB": {"U": [2.09, -2.09], "I": 0.0}, "with_spin_orbit": {"sizes_of_spin_moments_μB": {"U": 1.95}}, "without_it_on_the_same_k_points": {"sizes_of_spin_moments_μB": {"U": 2.08}}, "list_of_orders": [{"order": "the ground state's order (spins opposed in all of the U–U pairs at 8.16 Å, half at 8.23 Å and half at 9.54 Å)", "energy_meV_per_magnetic_atom": -0.5}, {"order": "spins opposed in all of the U–U pairs at 8.16 Å, half at 8.23 Å and none at 9.54 Å", "energy_meV_per_magnetic_atom": -0.5}, {"order": "spins opposed in all of the U–U pairs at 8.16 Å, half at 8.23 Å and all at 9.54 Å", "energy_meV_per_magnetic_atom": -0.5}, {"order": "spins opposed in none of the U–U pairs at 8.16 Å, all at 8.23 Å and all at 9.54 Å", "energy_meV_per_magnetic_atom": -0.3}, {"order": "parallel spins", "energy_meV_per_magnetic_atom": 0}]}, "structure": {"cell": {"a": 8.209, "c": 16.584}, "sites": [["Cs", "2b", 0, 0, 0], ["Ga", "2c", "1/3", "2/3", 0.25], ["U", "2d", "2/3", "1/3", 0.25], ["I", "12i", 0.0196, 0.3793, 0.6445]], "relaxed_in": "r²SCAN+U (U = 1 eV on uranium)", "starting_structure": "a calculated one from the Alexandria database"}, "ground_state": {"method": "r²SCAN+U", "program": "dft", "energy_above_hull_meV_per_atom": 117}, "notes_on_the_results": {"notes": ["By their coarse meshes of k-points, the list's energies can be several meV off.", "The magnetic order is undecided, since the lowest states are too close to rank with confidence. One of them has a net moment of 2.0 μB per formula unit, and the values are for another. Spins are opposed in 2/3 of the U–U pairs at 8.21 Å and in 1/3 at 9.55 Å. The spins form (100) layers 2.4 to 4.7 Å apart, two up and two down. With its spins parallel, the net moment is 2.00 μB per formula unit, which counts the spin outside the spheres too. The spins lie 8.2 Å or more apart and hardly couple, so they would be paramagnetic at all but the lowest temperatures.", "This is the lowest state found from ten collinear starts. The list's distances and energies, per U, are from rougher runs with fewer k-points, on the structure relaxed from parallel spins. With the full k-points, and relaxed only where that promised a gain, this state lies 0.6 meV per U below parallel spins. Relaxing this order promised next to no gain, so its structure is the one to which the parallel start relaxed. In the rougher runs, an opposed order at −0.3 meV per U has a gap in r²SCAN+U that is 0.05 eV wider than parallel spins'. The list leaves out further states, from −0.3 up.", "An order of the f orbitals strains the crystal by up to 0.7% and shifts atoms by up to 0.06 Å, which is averaged out in the structure that is given. Before that averaging, U has 6 I (2 at 3.01, 2 at 3.02 and 2 at 3.06 Å).", "The electrons with a U may settle in several states, and this is the lowest that a search found in this cell. The orbitals with a U have less symmetry than the starting structure, and the atoms were free to follow. A run that starts from free atoms' orbitals, with high parallel spins, ends instead in another insulating state. That lies 10 meV per atom above the lowest state that a search of the orbitals finds, with both on a starting guess that a learned potential had relaxed and DFT hadn't."]}}